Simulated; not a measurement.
{"formula": "MnTcBr6", "space_group": "P-31m", "property": "magnetic ground state among collinear orders", "method": {"name": "r²SCAN+U+rVV10 (U = 1.7 eV on Mn)", "program": "dft", "known_error": "On oxides and halides with a U in our tests, it told rightly whether a magnet has a net moment or is an antiferromagnet in 158 of 184, missed measured ordered moments by 0.3 μB on average, and gave an order to 10 of 11 that really have none. Its competing phases and elements may have used any of our builds. Put on one zero, their energies agreed within 0.13 meV per atom in nine of ten, but about one magnetic run in fifty ended in another state."}, "notes": ["The moments are spins alone, and a site's is that within a sphere whose radius is about 0.4 of its atom's shortest bond. That holds only a third to three quarters of a 4d or 5d ion's spin."], "caution": "Some of these results are doubtful; see the notes after them.", "values": {"magnetic_order": "antiferromagnetic", "kind_of_order_is_decided_in_this_method": false, "net_moment_μB_per_formula_unit": 0.0, "site_moments_μB": {"Mn": [4.48, -4.48], "Tc": [2.14, -2.14]}, "list_of_orders": [{"order": "the ground state's order (spins opposed in all of the Mn–Tc pairs at 3.23 Å, none of the Mn–Mn pairs at 6.46 Å, none of the Tc–Tc pairs at 6.46 Å, 2/3 of the Mn–Mn pairs at 6.51 Å and 2/3 of the Tc–Tc pairs at 6.51 Å)", "energy_meV_per_magnetic_atom": -62}, {"order": "Mn opposed to Tc (spins opposed in all of the Mn–Tc pairs at 3.23 Å, none of the Mn–Mn pairs at 6.46 Å, none of the Tc–Tc pairs at 6.46 Å, none of the Mn–Mn pairs at 6.51 Å and none of the Tc–Tc pairs at 6.51 Å)", "energy_meV_per_magnetic_atom": -62}, {"order": "spins opposed in half of the Mn–Tc pairs at 3.23 Å, all of the Mn–Mn pairs at 6.46 Å, all of the Tc–Tc pairs at 6.46 Å, 2/3 of the Mn–Mn pairs at 6.51 Å and 2/3 of the Tc–Tc pairs at 6.51 Å", "energy_meV_per_magnetic_atom": -38}, {"order": "parallel spins", "energy_meV_per_magnetic_atom": 0}]}, "structure": {"cell": {"a": 6.511, "c": 6.356}, "sites": [["Mn", "1a", 0, 0, 0], ["Tc", "1b", 0, 0, 0.5], ["Br", "6k", 0.3143, 0, 0.2671]], "relaxed_in": "r²SCAN+U+rVV10 (U = 1.7 eV on Mn)", "starting_structure": "a calculated one from the Alexandria database"}, "ground_state": {"method": "r²SCAN+U+rVV10", "program": "dft", "energy_above_hull_meV_per_atom": 29}, "notes_on_the_results": {"notes": ["By their coarse meshes of k-points, the list's energies can be several meV off.", "The crystal's relaxation began in space group C2/m with 8 atoms in the primitive cell, and ended within 0.03 Å of the higher symmetry of space group P-31m.", "The crystal lies 29 meV per atom above another structure of this formula, one from our own calculations in space group P312.", "The magnetic order is undecided, since the lowest states are too close to rank with confidence. One of them has a net moment of 2.0 μB per formula unit, and the values are for another. Spins are opposed in all of the Mn–Tc pairs at 3.18 Å. The spins form alternating (012) layers, 2.8 Å apart.", "This is the lowest state found from 13 collinear starts. The list's distances and energies, per Mn or Tc atom, are from rougher runs with fewer k-points, on the structure relaxed from parallel spins. With the two compared states relaxed and with the full k-points, this state lies 68 meV per Mn or Tc atom below parallel spins. The gap depends on the order: in r²SCAN+U+rVV10 and on the same k-points, another state, with a net moment of 2.0 μB per formula unit, has a gap that is 0.12 eV narrower. The list leaves out further states, from −37 up.", "The crystal has moments on Tc, which has no U, and in our tests on such compounds the gap in r²SCAN+U+rVV10 was typically a third of HSE06's."]}}